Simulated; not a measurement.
{"property": "core-level binding energies and their shifts (XPS)", "surface": "β-Si₃N₄(0001) with 6.0 OH and 6.0 NH per nm²", "species": "ZrCl4 (zirconium tetrachloride), adsorbed whole. Its Zr is bonded to 1 O of the surface. It accepts 3 hydrogen bonds. Within the slab 1 O–H bond opened and 1 N–H bond formed.", "structure_from": "r²SCAN+rVV10 in our DFT code relaxed it, after a search with a learned potential. It's the lowest structure found in which the adsorbate stays whole, and its reactions, which may lead lower, weren't searched for. In that functional it lies at -1.41 eV from the clean slab and the free adsorbate.", "series": ["Core levels after adsorption of compounds of Zr on β-Si₃N₄(0001) with 6.0 OH and 6.0 NH per nm², changing the ligands", "Core levels after adsorption of the compounds MCl4 on β-Si₃N₄(0001) with 6.0 OH and 6.0 NH per nm², changing the central atom M", "Core levels after adsorption of ZrCl4 on β-Si₃N₄(0001), changing how the surface is ended"], "slab": "The slab was cut from the bulk crystal, with five atomic planes. Its lowest layers are held at the bulk's places, and their cut bonds are capped with H. Its top was annealed with the learned potential PET-MAD-S 1.6, and r²SCAN+rVV10 then chose among several forms. Here its cell has 45 Si, 60 N, 36 H, 9 O, Zr and 4 Cl in all, on 1.50 nm², which makes 0.67 of the added species per nm². The crystal's own narrow channels run straight through the slab, to its held back. Its lowest empty level lies at its back. The clean face is metastable, as a rearranged form of a slab of 150 atoms lies about 5.2 eV lower in r²SCAN+rVV10.", "definition": "A binding energy is the energy that takes one electron out of that atom's core shell, with the other electrons relaxed and the nuclei held, as in the main line of an X-ray photoelectron spectrum (XPS). It counts from the clean face's vacuum level, with the substrate's own lines held where they are on the clean face, as spectra are aligned in practice. A measured spectrum counts from the sample's Fermi level, and so lies several eV lower, so it's the distances between the lines here, the substrate's included, that compare with one. A shift is this line less the other, so that a positive one is a higher binding energy. Its initial-state part is the change in the depth of the shell's Kohn–Sham level without a hole, and its final-state part is the rest, which is negative where the hole is better screened. Satellites, multiplets and vibrations are left out.", "method": "Plane-wave PAW DFT in VASP 6.6.1, in r²SCAN, HSE06 and PBEsol, all on that one structure, with a cutoff of 450 eV, real-space projectors, Gaussian smearing of 0.05 eV, the Γ point, and the Coulomb kernel cut off across the vacuum. The PAW files are Si_GW, N_GW, H, O, Zr_sv and Cl_GW. Each energy is the difference of two self-consistent total energies, with and without the hole (ΔSCF). The hole is spherical and has no spin, and the rest of the core is frozen. The runs have no spin. The electron leaves the slab. Our own classical correction turns the thin slab, with a hole in every cell, into a thick solid with one hole. It treats the hole as a charge in a layered dielectric (after Komsa and Pasquarello, Phys. Rev. Lett. 110, 095505, 2013), whose permittivity is the slab's own answer to a field in r²SCAN. With a hole the bands' fillings are held, with few or no empty bands, so VASP's warnings of too few bands and of their order are expected. The energy is minimised until a step gains under 3 meV, or for at most 16 steps (twice, if those still gain over 30), in PBEsol from the ground state's orbitals, and then in each other functional from the last one's. That aims at the state which grows out of the ground state, though where the hole pulls an empty level down, electrons can drift into it. Charges are Bader's, from critic2, and count the hole's own. They're only a rough guide to a shift, since a hole makes its atom's basin swell, and the border between two atoms of one element moves easily. So a species' gain of Bader electrons overstates what the hole draws from the slab, most of all where its atom is bonded to the surface. A bond here is a distance within about 0.4 Å of the sum of two covalent radii.", "scale": "The calculation gives only differences, so each functional is made to match one measured line of each element, which no shift depends on: Zr 3d5/2 at 178.8 eV from the Fermi level in zirconium (as given by the X-Ray Data Booklet), with HSE06 made to match r²SCAN on ZrCl4 gas instead; Cl 2p3/2 at 207.39 eV in HCl gas (as given by Beach, 1985); O 1s at 539.9 eV in H2O gas (as given by Ozaki et al., 2016); N 1s at 405.52 eV in NH3 gas (as given by Jana and Herbert, 2023); Si 2p3/2 at 107.1 eV in SiH4 gas (our estimate from the 107.3 eV that Ozaki et al., 2016 give for Si 2p, which we take for the doublet's centre). ", "known_errors": "Our lab check was on OH, water and small molecules on oxides, half of them on TiO₂. r²SCAN missed 14 measured shifts between two lines of one element in one sample by 0.30 eV on average, or 11% of their mean size (HSE06 by 0.31 eV and PBEsol by 0.29 eV), and by 1.1 at most, and had the right sign in 14 of the 14 of 0.2 eV or more. It missed 4 distances between lines of unlike elements by 0.34 eV on average, or 0.16% (HSE06 by 0.26 eV and PBEsol by 0.53 eV), and by 0.5 at most. That met our own marks. It had no case like this one, with such a species on this sort of substrate, so these values' errors may be larger. A transition metal's own line in a compound is less sure: r²SCAN missed 6 measured shifts of Ti, Cr, Fe and Co between gases by 0.45 eV on average, or 18% (HSE06 by 0.30 eV). The scale of Zr is set in a metallic crystal, and carries over to other materials less well. On such scales r²SCAN's binding energies of gases were off from measurements by -0.1 to +0.1 eV for Sn, -1.2 to -0.3 eV for Ti, -1.1 to -0.3 eV for Cr, +0.3 to +0.4 eV for Fe and +0.2 to +0.9 eV for Co (at most 0.3%), and no other element was tested. A distance between such a line and another element's has that error too, and shifts between like compounds should be surer. On the molecules by which we chose the PAW files, r²SCAN's shifts differed on average from those of all-electron PySCF, whose whole core relaxes, by 0.05 eV for Zr (2%; 4 molecules; 0.05 eV in the final-state part alone), 0.09 eV for Cl (3%; 7 molecules; 0.03 eV in the final-state part alone), 0.03 eV for O (2%; 8 molecules; 0.05 eV in the final-state part alone), 0.04 eV for N (1%; 8 molecules; 0.02 eV in the final-state part alone) and 0.18 eV for Si (7%; 6 molecules; 0.11 eV in the final-state part alone). In tests on a few insulators and semiconductors, a line moved by 0.03 eV on average and 0.16 at most with the holes twice as far apart, at the same coverage (21 holes, in PBEsol); by 0.03 eV on average and 0.10 at most with a thicker slab (9 holes, in PBEsol); by 0.01 eV on average and 0.08 at most with a finer k-mesh (15 holes, in PBEsol); by 0.03 eV on average and 0.13 at most with a cutoff of 600 eV and exact projectors (9 holes, in r²SCAN). Between our thin slabs of one compound, the distance of the substrate's own lines from each other varies by up to about 0.4 eV (0.7 in SrTiO₃). No shift of a surface species from a free molecule was checked against measurements, and such a one also has the error of the face's vacuum level. The lines are for this coverage, and include the field of the species in the other cells. In three PBEsol tests outside metals, a quarter of the coverage moved a line by 0.14 to 0.37 eV, or 14 to 27% of the species' change to the vacuum level. A line also depends on its structure: bonds 0.02 Å shorter moved one molecule's Hf 4f by 0.22 eV.", "substrate": {"about": "Its own lines are of a hole on one atom near the clean slab's middle, which is only 4 Å under its outermost atoms, moved by their initial-state shifts to the mean of that element's atoms there.", "binding_energy_eV": {"Si 2p3/2": {"r²SCAN": 107.09, "HSE06": 107.14, "PBEsol": 106.93}, "N 1s": {"r²SCAN": 402.82, "HSE06": 402.9, "PBEsol": 402.92}}, "standard_deviation_of_those_atoms'_levels_in_r²SCAN_eV": {"Si": 0.03, "N": 0.1}, "electronic_permittivity_in_the_slab's_middle_in_r²SCAN": 4.0, "change_of_the_vacuum_level_from_the_clean_face's_in_r²SCAN_eV": 0.41}, "lines": [{"line": "Zr 3d5/2", "atom": "Zr1", "which_is": "Zr in ZrCl4, bonded to 4 Cl, and to O of the surface", "atoms_like_it_with_itself": 1, "bond_lengths_ang": {"Cl": [2.35, 2.35, 2.47, 2.53], "surface O": [1.98]}, "height_over_the_clean_face's_outermost_heavy_atom_ang": 2.0, "binding_energy_eV": {"r²SCAN": 188.06, "HSE06": 188.09, "PBEsol": 187.65}, "shifts": [{"from": "free ZrCl4's Zr bonded to 4 Cl", "eV": {"r²SCAN": -1.29, "HSE06": -1.26, "PBEsol": -1.3}, "initial-state_part_in_r²SCAN_eV": -0.31, "final-state_part_in_r²SCAN_eV": -0.98}], "in_r²SCAN": {"bader_charge_without_and_with_the_hole_e": [2.45, 2.4], "species'_gain_of_bader_electrons_with_the_hole": 0.28, "correction_for_the_hole's_images_already_included_eV": 2.39}}, {"line": "Cl 2p3/2", "atom": "Cl2", "which_is": "Cl in ZrCl4, bonded to Zr", "atoms_like_it_with_itself": 4, "bond_lengths_ang": {"Zr": [2.53]}, "hydrogen_bonds": ["accepted from O, 2.16 Å from the H", "accepted from O, 2.13 Å from the H"], "height_over_the_clean_face's_outermost_heavy_atom_ang": 1.8, "binding_energy_eV": {"r²SCAN": 204.31, "HSE06": 204.31, "PBEsol": 204.36}, "shifts": [{"from": "free ZrCl4's Cl bonded to Zr", "eV": {"r²SCAN": -1.68, "HSE06": -1.71, "PBEsol": -1.65}, "initial-state_part_in_r²SCAN_eV": -0.72, "final-state_part_in_r²SCAN_eV": -0.96}], "in_r²SCAN": {"bader_charge_without_and_with_the_hole_e": [-0.69, 0.03], "species'_gain_of_bader_electrons_with_the_hole": 0.15, "range_of_the_like_atoms'_initial-state_shifts_from_this_one_eV": [-0.07, 0.06], "correction_for_the_hole's_images_already_included_eV": 2.35}}, {"line": "O 1s", "atom": "O3", "which_is": "surface O bonded to Si, and to Zr of the species", "atoms_like_it_with_itself": 1, "bond_lengths_ang": {"Si": [1.63], "species Zr": [1.98]}, "hydrogen_bonds": ["accepted from N, 1.87 Å from the H"], "height_over_the_clean_face's_outermost_heavy_atom_ang": 0.0, "binding_energy_eV": {"r²SCAN": 536.92, "HSE06": 536.9, "PBEsol": 536.97}, "in_r²SCAN": {"bader_charge_without_and_with_the_hole_e": [-1.47, -0.87], "correction_for_the_hole's_images_already_included_eV": 2.2}}, {"line": "N 1s", "atom": "N4", "which_is": "surface N bonded to 2 H and 2 Si", "atoms_like_it_with_itself": 1, "bond_lengths_ang": {"H": [1.03, 1.03], "Si": [1.84, 1.84]}, "hydrogen_bonds": ["donated to O, 2.03 Å from the H", "donated to O, 1.87 Å from the H"], "height_over_the_clean_face's_outermost_heavy_atom_ang": -1.3, "binding_energy_eV": {"r²SCAN": 405.85, "HSE06": 405.94, "PBEsol": 405.72}, "shifts": [{"from": "the substrate's own line", "eV": {"r²SCAN": 3.02, "HSE06": 3.04, "PBEsol": 2.8}, "initial-state_part_in_r²SCAN_eV": 2.39, "final-state_part_in_r²SCAN_eV": 0.63}], "in_r²SCAN": {"bader_charge_without_and_with_the_hole_e": [-1.8, -1.55], "correction_for_the_hole's_images_already_included_eV": 2.02}}], "agreement_of_the_functionals": {"shifts_whose_sign_they_agree_on": 3, "shifts_whose_sign_they_disagree_on": 0, "their_mean_span": "0.11 eV, or 6% of the shifts' mean size"}, "clean_face's_top_atoms'_binding_energies_in_r²SCAN_eV": ["O bonded to H and Si, 0.0 Å deep: 537.84", "N bonded to H and 2 Si, 1.4 Å deep: 403.61", "N bonded to 3 Si, 1.2 Å deep: 402.98", "N bonded to 3 Si, 2.8 Å deep: 403.04"], "structure": {"about": "In Å, with z along the outward normal. The atoms with lines are numbered, and the rest of the species and the slab's nearest atoms follow.", "cell_ang": [[13.158, 0.0, 0.0], [-6.579, 11.395, 0.0], [0.0, 0.0, 22.0]], "atoms": ["Zr1 0.00 0.00 0.00", "Cl2 -2.19 -1.25 -0.17", "O3 -0.09 0.12 -1.98", "N4 0.01 -2.30 -3.23", "Cl 2.13 1.26 -0.02", "Cl -1.03 1.59 1.40", "Cl 1.07 -1.99 0.67", "H 0.83 -2.52 -2.65", "H -0.47 -1.57 -2.68", "Si -0.58 0.99 -3.27", "Si 0.57 -1.42 -4.75", "Si -1.05 -3.81 -3.25", "H -2.05 -3.01 -1.36", "H -3.70 -0.33 -1.41", "H 2.12 3.32 -1.15", "H 2.20 0.65 -2.55", "H 4.08 0.70 -1.66", "N 0.08 2.56 -3.15", "N -0.17 0.12 -4.72", "N 0.10 -5.05 -3.20", "N -2.26 1.14 -3.34", "N -1.91 -3.63 -4.73", "O -1.95 -3.80 -1.92", "N 2.27 -1.25 -4.59", "N 0.07 -2.26 -6.17", "O 2.16 -3.90 -1.99", "H -2.71 1.54 -2.52", "Si 1.79 -4.83 -3.28", "N 2.46 1.24 -3.33", "O -4.45 -0.07 -1.98", "O 2.26 3.74 -2.01"]}, "run_times": ["the ground state of a slab in VASP, in PBEsol and then r²SCAN and then HSE06, with its answer to a field (155 atoms): 1,082 s on 16 vCPUs (AMD EPYC).", "a core hole of a slab in VASP, in PBEsol and then r²SCAN and then HSE06, 4 runs (155 atoms): 864 to 1,186 s each on 16 vCPUs (AMD EPYC, Intel Xeon)."]}